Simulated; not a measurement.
{"step": "Ti(N(CH3)2)N* → TiN* + N(CH3)2*", "face": "TiN(100)", "about": "Part of a network of reactions for the thermal atomic layer deposition of TiN on itself. The slab was cut from the crystal at rev-vdW-DF2's lattice (a = 4.230 Å), and is 6.4 Å thick, with its lowest 50% of atoms held and N and Ti outermost. In rev-vdW-DF2 it had the lowest surface energy of 6 endings with the film's own formula, of 6 low-index faces that aren't polar, each in its smallest cell. In rev-vdW-DF2's tests of this slab with Cl, CO and an adatom, a finer k-mesh than the energies' moved an energy of adsorption by up to 0.03 eV (1.4%), a wider cell (where the site was the same) by 0.010 eV (0.5%), and more held layers by 0.12 eV (6.2%), where the percentages are of those energies' mean size. Its low work function can bring the program's warning of density in the vacuum, but 7.5 Å more vacuum moved the energies of NH₃, NH₂ and Br by under 0.001 eV (0.1% of their binding). Vibrations are taken on a rigid slab, so by the reduced mass the stretch of a bond to one of its N, other than H's, can be a quarter or more too low.", "method": "Plane-wave PAW DFT in our DFT code. rev-vdW-DF2 made the structures and vibrations, from starts that learned potentials proposed, and r²SCAN+rVV10, optB88-vdW and RPBE are single points on those structures. optB88-vdW is close kin to rev-vdW-DF2, so their agreement shows little, and RPBE has no dispersion, so it binds large fragments too weakly. A star marks what is adsorbed. Each fragment is alone in its cell on a clean face, where a film that grows is crowded and rough. Energies are electronic, with no zero-point energy unless they say so. The slab is Ti48N48, with its lowest 48 atoms held, in a cell of 1.07 nm² by 22.5 Å, with a dipole correction. Its k-mesh is 2×2 shifted for structures and 3×3 for energies, which are extrapolated from a Gaussian smearing of 0.2 eV. Each energy had a search for lower electronic states. rev-vdW-DF2's also tested for a magnet, and the other methods have spin only where it found one. Wavenumbers are with the slab held still, so by the reduced mass the stretch of a bond to one of its atoms is too low, by up to about half where that atom is much the lighter. Reactants and products are each at their lowest found, and apart, from runs that aren't among those timed here. Atoms count as bonded within 1.22 times the sum of their covalent radii plus 0.1 Å, and hollows of different stacking aren't told apart.", "search": "The learned potential PET-MAD began 18 scans and 40 guesses with the bonds half made, and refined the lowest, which it also tried at 24 other places. Another learned potential climbed from 32 copies of the lowest tops. DFT tried 2 of the lowest paths, and a lower one may exist. Moves between sites and conformers are taken to be faster than the step. One calculator jumped between all these structures, which is the likely cause of any warning on its trajectory's energy.", "known_errors": ["Against 15 barriers of small molecules on Ru, Rh, Ir and NiAl, derived from measurements (three are those of functionals that match molecular beams, one of them RPBE), the mean absolute error was 0.41 eV (46% of the mean size) in rev-vdW-DF2, 0.50 (55%) in r²SCAN+rVV10, 0.35 (39%) in optB88-vdW and 0.16 (18%) in RPBE. On average rev-vdW-DF2 put the 7 from the gas 0.56 eV (77%) too low, the 5 splittings on the surface 0.29 eV (31%) too low and the 3 recombinations 0.28 eV (22%) too high. In rev-vdW-DF2, 29 differences between them of over 0.2 eV (0.87 on average) were 58% off, and 86% had the right sign. So rev-vdW-DF2 missed our pass mark (0.2 eV and 25%, with differences under 50% off and 85% right in sign). RPBE met it. Trends between faces are barely tested. No measured case had a halogen, a precursor or a large ligand, or was on Mo or a silicide.", "In all 26 whole reactions that were checked against tabulated enthalpies (of metal halides, carbonyls and RuO₄), all four methods put the way from the gaseous precursor to the film too far uphill, by a mean 1.6 to 1.9 eV a molecule (47% to 57% of the mean size). Their spread doesn't show this error, and how it's shared among the steps is unknown.", "A random 162 steps were searched again on PET-MAD alone, about three times as hard and from another seed. In rev-vdW-DF2 its top was over 0.1 eV lower (about 14% of a typical barrier) in 24, and that much higher in 11. Only 10 of the lower ones were converged saddles that lead to the products, and those were at most 0.5 eV lower.", "As a test of the program alone, VASP made r²SCAN+rVV10 single points on the same structures for 1099 steps of smaller fragments without spin. Its barriers differed from our DFT code's by a mean 0.004 eV (0.6% of their mean size), and by at most 0.03."], "outcome": "The top is a saddle that was converged on DFT's forces, with a negative curvature along its mode. DFT relaxations from its two sides gave the structures before and after it. Those could stop at 0.05 eV/Å, so either may be a shelf and no true minimum.", "top_above_the_reactants_eV": {"rev-vdW-DF2": 1.86, "r²SCAN+rVV10": 2.03, "optB88-vdW": 1.84, "RPBE": 1.85, "range": "0.19 eV, 10% of their mean size (0.19 eV without RPBE)"}, "reaction_energy_eV": {"rev-vdW-DF2": 1.31, "r²SCAN+rVV10": 1.41, "optB88-vdW": 1.27, "RPBE": 1.09, "range": "0.32 eV, 25% of their mean size (0.14 eV without RPBE)", "signs": "agree"}, "rates": {"about": "By transition-state theory, at kT/h over the highest in free energy of the top and the two sides, with no tunnelling, diffusion or count of equivalent paths. Where two fragments meet, a constant is per site, and is to be multiplied by both coverages. The adsorbate's atoms vibrate harmonically on a rigid slab, with imaginary modes and those under 50 cm⁻¹ raised to that, which understates the entropy of what is loosely bound.", "°C": [200, 300, 400], "forward": {"rev-vdW-DF2_zero_point_change_to_the_top_eV": -0.04, "rev-vdW-DF2_prefactor_over_the_top_at_300_°C_per_s": "6.7e+12", "log10_rate_constant_per_s": {"rev-vdW-DF2": [-6.6, -3.2, -0.8], "r²SCAN+rVV10": [-8.4, -4.7, -2.1], "optB88-vdW": [-6.4, -3.0, -0.6], "RPBE": [-6.5, -3.1, -0.7], "range": [2.0, 1.7, 1.5], "range_without_RPBE": [2.0, 1.7, 1.5]}}, "backward": {"rev-vdW-DF2_zero_point_change_to_the_top_eV": 0.01, "rev-vdW-DF2_prefactor_over_the_top_at_300_°C_per_s": "5.8e+11", "log10_rate_constant_per_s": {"rev-vdW-DF2": [5.8, 6.9, 7.6], "r²SCAN+rVV10": [5.1, 6.2, 7.0], "optB88-vdW": [5.6, 6.7, 7.4], "RPBE": [3.5, 5.0, 6.0], "range": [2.3, 1.9, 1.6], "range_without_RPBE": [0.7, 0.7, 0.6]}}}, "in_rev-vdW-DF2": {"apart": {"Ti(N(CH3)2)N*": "Ti to 1 N and 4 Ti; N to 1 Ti (×2)", "TiN*": "Ti to 1 N and 4 Ti; N to 1 Ti", "N(CH3)2*": "N to 1 Ti"}, "along_the_path": {"before": {"eV_against_the_top_on_the_structures_mesh": -1.88, "parting_Ti1–N6_Å": 2.04, "bonded": "Ti to 1 N and 4 Ti; N to 1 Ti (×2)"}, "top": {"eV_against_the_top_on_the_structures_mesh": 0.0, "parting_Ti1–N6_Å": 2.96, "bonded": "Ti to 1 N and 4 Ti; N to 2 Ti; N to 1 Ti"}, "after": {"eV_against_the_top_on_the_structures_mesh": -0.58, "parting_Ti1–N6_Å": 4.71, "bonded": "Ti to 1 N and 4 Ti; N to 1 Ti (×2)"}}, "at_the_top": {"bonds_to_the_slab_Å": {"Ti1–N(s)": [1.96], "Ti1–Ti(s)": [2.7, 2.74, 3.19, 3.35], "N6–Ti(s)": [2.38, 2.5], "N11–Ti(s)": [1.91]}, "own_bonds_Å": {"C2–N6": 1.47, "N6–C7": 1.47, "Ti1–N11": 1.72}, "bader_charge_e": -0.55, "bader_charges_e": {"Ti1": 1.25, "C2": 0.31, "N6": -1.11, "C7": 0.32, "N11": -1.19}, "work_function_eV": {"clean": 3.17, "with_it": 3.41}, "d_band_centre_of_the_bonded_atoms_when_clean_eV": 0.79, "largest_move_of_a_slab_atom_Å": 0.29, "wavenumbers_cm-1": "133i 76 119 148 175 179 206 246 256 295 299 341 463 530 828 881 1005 1070 1098 1105 1165 1370 1386 1399 1420 1435 1447 2825 2830 2852 2862 2968 2988", "structure_Å": "Ti1 0.00 0.00 1.96; C2 2.80 -1.54 2.82; H3 3.79 -1.92 3.14; H4 2.22 -1.34 3.76; H5 2.26 -2.34 2.29; N6 2.94 -0.35 1.98; C7 3.58 0.67 2.81; H8 3.75 1.60 2.24; H9 2.97 0.93 3.70; H10 4.57 0.34 3.19; N11 -0.16 -1.71 2.01; Ti(s) -0.90 2.26 -0.11; Ti(s) 1.75 0.49 -0.05; Ti(s) -2.62 -0.30 -0.11; Ti(s) -0.07 -2.04 0.13; N(s) -0.44 0.13 0.06; Ti(s) 4.06 -1.08 0.01"}}, "run_times": ["a search for a fragment's poses with the learned potential PET-MAD (107 atoms): 1,141 s on 16 vCPUs (Intel Xeon).", "a search for a step's saddles with the learned potential PET-MAD (107 atoms): 2,702 s on 16 vCPUs (AMD EPYC).", "rev-vdW-DF2 search for a saddle and its ends in our DFT code, with the learned potential PET-MAD choosing the steps (107 atoms): 3,790 s on 16 vCPUs (Intel Xeon).", "rev-vdW-DF2 relaxation of a slab in our DFT code (96 atoms): 72 s on 16 vCPUs (Intel Xeon).", "rev-vdW-DF2 single point on a slab in our DFT code, with a search for lower electronic states, 3 runs (96 to 107 atoms): 50 to 1,408 s each on 16 vCPUs (AMD EPYC, Intel Xeon).", "r²SCAN+rVV10 single point on a slab in our DFT code, with a search for lower electronic states, 2 runs (96 to 107 atoms): 131 to 164 s each on 16 vCPUs (AMD EPYC).", "optB88-vdW single point on a slab in our DFT code, with a search for lower electronic states, 2 runs (96 to 107 atoms): 76 to 105 s each on 16 vCPUs (AMD EPYC, Intel Xeon).", "RPBE single point on a slab in our DFT code, with a search for lower electronic states, 2 runs (96 to 107 atoms): 44 to 47 s each on 16 vCPUs (AMD EPYC, Intel Xeon).", "searches for saddles and their ends with a learned potential, and not DFT (107 atoms): 38 s on one shared H100.", "rev-vdW-DF2 force constants of an adsorbate by finite differences in our DFT code, 2 runs (107 atoms): 448 to 1,126 s each on 16 vCPUs (AMD EPYC, Intel Xeon)."]}